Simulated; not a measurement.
{"formula": "La6Co2Pt", "space_group": "P-31m", "property": "plasma frequency and Fermi velocity", "method": {"name": "r²SCAN+rVV10", "program": "The DFT code and BoltzTraP2 26.3.1", "known_error": "In our tests on 28 metals, its plasma frequencies missed the measured ones by 13% in the median and were mostly too high, most of all in the magnets Fe and FeSn, at 1.7 and 2.6 times the measured."}, "notes": ["BoltzTraP2 interpolated the bands from 116 irreducible k-points. The sums over the Fermi surface are at 300 K, without spin–orbit coupling. The plasma frequency is Drude's, unscreened. All electrons are taken to have one mean free path λ, which isn't calculated. Correlations that make electrons heavier are left out.", "The remaining notes are on the crystal's structure and ground state.", "r²SCAN puts the magnetic metals Cr, Fe and Co too low in energy beside many of their compounds, so one that has been made can seem unstable, most of all where that element is among its competing phases."], "structure": {"cell": {"a": 7.087, "c": 6.658}, "sites": [["La", "6k", 0.3513, 0, 0.226], ["Co", "2c", "1/3", "2/3", 0], ["Pt", "1a", 0, 0, 0]], "relaxed_in": "r²SCAN+rVV10", "starting_structure": "a calculated one from the Alexandria database"}, "values": {"plasma_frequency_eV": 3.06, "rms_fermi_velocity_1e5_m_per_s": 3.64, "resistivity_times_mean_free_path_1e-16_ohm_m2": 20.4, "lowest_plasma_frequency_eV": 2.97, "highest_plasma_frequency_eV": 3.23, "resistivity_times_mean_free_path_along_best_axis_1e-16_ohm_m2": 17.8, "resistivity_times_mean_free_path_along_worst_axis_1e-16_ohm_m2": 22.0}, "ground_state": {"method": "r²SCAN+rVV10", "program": "dft", "energy_above_hull_meV_per_atom": 133, "magnetic_order": "none"}, "notes_on_the_results": {"notes": ["The plasma frequency is 2.97 eV in the ab plane and 3.23 along c, with a root mean square of 3.06. On their own k-mesh, these sums have 0.87 states per eV and atom at the Fermi level.", "The resistivity times λ is 22.0 × 10⁻¹⁶ Ω m² in the ab plane and 17.8 along c, with a harmonic mean of 20.4."]}, "run_times": {"this_property": ["r²SCAN+rVV10 single point with band energies, 3 runs (9 atoms, 192 k-points): from 9 s (bands at 44 k-points) to 30 s (bands at 320 k-points) on 16 vCPUs (AMD EPYC), summing to 49 s.", "BoltzTraP2, band interpolation and Boltzmann transport, 2 runs (9 atoms, 8 bands): 4 s (44 irreducible k-points) and 5 s (116 irreducible k-points) on 4 vCPUs (AMD EPYC).", "Together these used 14 vCPU-minutes."]}}